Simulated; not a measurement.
{"step": "Ti(CH3)Cl* → Ti(CH3)* + Cl*", "face": "C49-TiSi₂(021)", "about": "Part of a network of reactions for the thermal atomic layer deposition of TiSi2 on itself. The slab was cut from the crystal at rev-vdW-DF2's lattice (a = 3.537, b = 13.585, c = 3.572 Å), and is 8.6 Å thick, with its lowest 56% of atoms held and Si outermost. In rev-vdW-DF2 it had the lowest surface energy, by only 0.1%, of 34 endings of 9 low-index faces that aren't polar, each in its smallest cell, at chemical potentials midway between those of the film's equilibria with its two neighbouring solids. In rev-vdW-DF2's tests of this slab with Cl, CO and an adatom, a finer k-mesh than the energies' moved an energy of adsorption by up to 0.010 eV (0.7%), a wider cell (where the site was the same) by 0.01 eV (0.8%), and more held layers by 0.04 eV (3.3%), where the percentages are of those energies' mean size. By rev-vdW-DF2's static energies this ending would take up more Si even at the film's Si-poor limit, so a lone fragment here binds to a face that would probably be partly covered. The solid TiSi2 of a cycle's reactions is the usual form, against which this one's static energy is -0.015 eV an atom in rev-vdW-DF2. The film is taken to be this form of the crystal, though it may grow in another, or be amorphous.", "method": "Plane-wave PAW DFT in our DFT code. rev-vdW-DF2 made the structures and vibrations, from starts that learned potentials proposed, and r²SCAN+rVV10, optB88-vdW and RPBE are single points on those structures. optB88-vdW is close kin to rev-vdW-DF2, so their agreement shows little, and RPBE has no dispersion, so it binds large fragments too weakly. A star marks what is adsorbed. Each fragment is alone in its cell on a clean face, where a film that grows is crowded and rough. Energies are electronic, with no zero-point energy unless they say so. The slab is Ti30Si60, with its lowest 50 atoms held, in a cell of 1.36 nm² by 25 Å, with a dipole correction. Its k-mesh is 2×2 shifted for structures and 3×3 for energies, which are extrapolated from a Gaussian smearing of 0.2 eV. Each energy had a search for lower electronic states. rev-vdW-DF2's also tested for a magnet, and the other methods have spin only where it found one. Wavenumbers are with the slab held still, so by the reduced mass the stretch of a bond to one of its atoms is too low, by up to about half where that atom is much the lighter. Reactants and products are each at their lowest found, and apart, from runs that aren't among those timed here. Atoms count as bonded within 1.22 times the sum of their covalent radii plus 0.1 Å, and hollows of different stacking aren't told apart.", "search": "The learned potential PET-MAD began 18 scans and 40 guesses with the bonds half made, and refined the lowest, which it also tried at 24 other places. Another learned potential climbed from 32 copies of the lowest tops. DFT tried 4 of the lowest paths, and a lower one may exist. Moves between sites and conformers are taken to be faster than the step. One calculator jumped between all these structures, which is the likely cause of any warning on its trajectory's energy.", "known_errors": ["Against 15 barriers of small molecules on Ru, Rh, Ir and NiAl, derived from measurements (three are those of functionals that match molecular beams, one of them RPBE), the mean absolute error was 0.41 eV (46% of the mean size) in rev-vdW-DF2, 0.50 (55%) in r²SCAN+rVV10, 0.35 (39%) in optB88-vdW and 0.16 (18%) in RPBE. On average rev-vdW-DF2 put the 7 from the gas 0.56 eV (77%) too low, the 5 splittings on the surface 0.29 eV (31%) too low and the 3 recombinations 0.28 eV (22%) too high. In rev-vdW-DF2, 29 differences between them of over 0.2 eV (0.87 on average) were 58% off, and 86% had the right sign. So rev-vdW-DF2 missed our pass mark (0.2 eV and 25%, with differences under 50% off and 85% right in sign). RPBE met it. Trends between faces are barely tested. No measured case had a halogen, a precursor or a large ligand, or was on Mo or a silicide.", "In all 26 whole reactions that were checked against tabulated enthalpies (of metal halides, carbonyls and RuO₄), all four methods put the way from the gaseous precursor to the film too far uphill, by a mean 1.6 to 1.9 eV a molecule (47% to 57% of the mean size). Their spread doesn't show this error, and how it's shared among the steps is unknown.", "A random 162 steps were searched again on PET-MAD alone, about three times as hard and from another seed. In rev-vdW-DF2 its top was over 0.1 eV lower (about 14% of a typical barrier) in 24, and that much higher in 11. Only 10 of the lower ones were converged saddles that lead to the products, and those were at most 0.5 eV lower.", "As a test of the program alone, VASP made r²SCAN+rVV10 single points on the same structures for 1099 steps of smaller fragments without spin. Its barriers differed from our DFT code's by a mean 0.004 eV (0.6% of their mean size), and by at most 0.03."], "outcome": "The top is a saddle that was converged on DFT's forces, with a negative curvature along its mode. DFT relaxations from its two sides gave the structures before and after it. Those could stop at 0.05 eV/Å, so either may be a shelf and no true minimum.", "top_above_the_reactants_eV": {"rev-vdW-DF2": 0.86, "r²SCAN+rVV10": 0.8, "optB88-vdW": 0.81, "RPBE": 0.59, "range": "0.27 eV, 35% of their mean size (0.06 eV without RPBE)"}, "reaction_energy_eV": {"rev-vdW-DF2": 0.25, "r²SCAN+rVV10": 0.25, "optB88-vdW": 0.3, "RPBE": 0.34, "range": "0.09 eV, 32% of their mean size (0.05 eV without RPBE)", "signs": "agree"}, "rates": {"about": "By transition-state theory, at kT/h over the highest in free energy of the top and the two sides, with no tunnelling, diffusion or count of equivalent paths. Where two fragments meet, a constant is per site, and is to be multiplied by both coverages. The adsorbate's atoms vibrate harmonically on a rigid slab, with imaginary modes and those under 50 cm⁻¹ raised to that, which understates the entropy of what is loosely bound.", "°C": [200, 300, 400], "forward": {"rev-vdW-DF2_zero_point_change_to_the_top_eV": -0.07, "rev-vdW-DF2_prefactor_over_the_top_at_300_°C_per_s": "7.3e+12", "log10_rate_constant_per_s": {"rev-vdW-DF2": [4.4, 5.9, 7.0], "r²SCAN+rVV10": [5.0, 6.4, 7.4], "optB88-vdW": [4.8, 6.3, 7.3], "RPBE": [7.2, 8.3, 9.0], "range": [2.8, 2.4, 2.0], "range_without_RPBE": [0.6, 0.5, 0.4]}}, "backward": {"rev-vdW-DF2_zero_point_change_to_the_top_eV": -0.05, "rev-vdW-DF2_prefactor_over_the_top_at_300_°C_per_s": "3.9e+13", "log10_rate_constant_per_s": {"rev-vdW-DF2": [7.6, 8.7, 9.5], "r²SCAN+rVV10": [8.2, 9.2, 9.9], "optB88-vdW": [8.6, 9.5, 10.2], "RPBE": [11.4, 11.9, 12.2], "range": [3.8, 3.2, 2.7], "range_without_RPBE": [1.0, 0.8, 0.7]}}}, "in_rev-vdW-DF2": {"apart": {"Ti(CH3)Cl*": "Ti to 4 Si and 2 Ti; C to 1 Si", "Ti(CH3)*": "Ti to 4 Si and 2 Ti; C to 1 Si", "Cl*": "Cl to 1 Si and 1 Ti"}, "along_the_path": {"before": {"eV_against_the_top_on_the_structures_mesh": -0.85, "parting_Ti1–Cl6_Å": 2.25, "bonded": "Ti to 4 Si and 2 Ti; C to 1 Si"}, "top": {"eV_against_the_top_on_the_structures_mesh": 0.0, "parting_Ti1–Cl6_Å": 3.3, "bonded": "Ti to 4 Si and 2 Ti; Cl to 1 Si"}, "after": {"eV_against_the_top_on_the_structures_mesh": -0.03, "parting_Ti1–Cl6_Å": 3.94, "bonded": "Ti to 4 Si and 2 Ti; Cl to 1 Si"}}, "at_the_top": {"bonds_to_the_slab_Å": {"Ti1–Si(s)": [2.53, 2.53, 2.74, 2.87], "Ti1–Ti(s)": [2.93, 2.93], "Cl6–Si(s)": [2.15]}, "own_bonds_Å": {"Ti1–C2": 2.08, "C2–H3": 1.1, "C2–H4": 1.1, "C2–H5": 1.1}, "bader_charge_e": 0.14, "bader_charges_e": {"Ti1": 1.31, "C2": -0.47, "H3": 0.01, "H4": 0.01, "H5": 0.01, "Cl6": -0.72}, "work_function_eV": {"clean": 4.95, "with_it": 5.12}, "d_band_centre_of_the_bonded_atoms_when_clean_eV": 1.01, "moment_of_the_cell_μB": 0.62, "largest_move_of_a_slab_atom_Å": 0.21, "wavenumbers_cm-1": "38i 62 66 114 148 176 178 213 283 343 377 506 1067 1348 1348 2897 2979 2993", "structure_Å": "Ti1 0.00 0.00 0.80; C2 -0.34 -0.39 2.81; H3 -1.08 -1.20 2.95; H4 0.61 -0.68 3.29; H5 -0.72 0.53 3.30; Cl6 1.94 2.22 2.28; Si(s) -0.33 -0.39 -1.89; Ti(s) 2.22 -0.19 -1.10; Ti(s) -0.50 2.17 -1.10; Si(s) 0.53 -2.23 -0.28; Si(s) -2.28 0.21 -0.28; Si(s) 1.83 2.11 0.13"}}, "run_times": ["a search for a fragment's poses with the learned potential PET-MAD (96 atoms): 425 s on 16 vCPUs (Intel Xeon).", "a search for a step's saddles with the learned potential PET-MAD (96 atoms): 1,338 s on 16 vCPUs (Intel Xeon).", "rev-vdW-DF2 search for a saddle and its ends in our DFT code, with the learned potential PET-MAD choosing the steps, 2 runs (96 atoms): 884 to 1,790 s each on 16 vCPUs (AMD EPYC, Intel Xeon).", "rev-vdW-DF2 relaxation of a slab in our DFT code (90 atoms): 52 s on 16 vCPUs (Intel Xeon).", "rev-vdW-DF2 single point on a slab in our DFT code, with a search for lower electronic states, 3 runs (90 to 96 atoms): 31 to 592 s each on 16 vCPUs (AMD EPYC, Intel Xeon).", "r²SCAN+rVV10 single point on a slab in our DFT code, with a search for lower electronic states, 2 runs (90 to 96 atoms): 119 to 951 s each on 16 vCPUs (AMD EPYC, Intel Xeon).", "optB88-vdW single point on a slab in our DFT code, with a search for lower electronic states, 2 runs (90 to 96 atoms): 33 to 517 s each on 16 vCPUs (AMD EPYC, Intel Xeon).", "RPBE single point on a slab in our DFT code, with a search for lower electronic states, 2 runs (90 to 96 atoms): 44 to 374 s each on 16 vCPUs (AMD EPYC, Intel Xeon).", "searches for saddles and their ends with a learned potential, and not DFT (96 atoms): 24 s on one shared H100.", "rev-vdW-DF2 force constants of an adsorbate by finite differences in our DFT code (96 atoms): 833 s on 16 vCPUs (AMD EPYC)."]}